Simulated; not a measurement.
{"formula": "KSc2F7", "space_group": "Cmmm", "property": "point defect", "of": {"defect": "Hf on Sc's site"}, "method": {"name": "r²SCAN supercell at one k-point, searched from several starting structures in PBEsol, relaxed in VASP, given its energies by single points in our DFT code, corrected for its size, and set against HSE06's band edges", "program": "VASP 6.6.1 for the supercells' structures, with our DFT code for their energies, our DFT code for the band edges and the permittivity, and pydefect 0.10.1 for the correction", "known_error": "Twenty donors' levels were 0.15 eV from measured ones on average, but the seven deeper than 0.1 eV were 0.4 off and the worst 1.4; formation energies were 0.5 eV off for Schottky and Frenkel pairs, nearly all in halides, and a like calculation of neutral oxygen vacancies was 0.8 eV off. All those tests but the oxygen vacancies' had VASP's energies for the supercells, and not our DFT code's. The cells weren't relaxed again in our DFT code, which would usually change the energies only slightly. A capture's relaxation and emission peak are more sensitive to that."}, "notes": ["Charges from +1 to −1 were calculated, in a supercell of 60 atoms whose images lie 10.2 Å apart. There, at one mean-value k-point, away from Γ, VASP relaxed eleven defect structures with PBEsol, and then, with r²SCAN, the best at each charge that the defect held. A relaxation stops, often at its first step in the second functional, once it is predicted to gain under 4 meV more in the first or 8 meV in the second, and that gain is counted. One that runs out of steps may have up to 50 meV left. The size correction (after Kumagai and Oba) uses a static permittivity of 7.5 to 11.6 by axis.", "Spin–orbit coupling is left out, though it is strong in the 5d shell of Hf, so any level or spin that involves that shell is less sure.", "The remaining notes are on the crystal's structure and ground state.", "The gap of a halide in r²SCAN is typically 25 to 35% too narrow, by our tests."], "caution": "Some of these results are doubtful; see the notes after them.", "structure": {"cell": {"a": 6.525, "b": 10.59, "c": 4.043}, "sites": [["K", "2a", 0, 0, 0], ["Sc", "4j", 0, 0.3068, 0.5], ["F", "2c", 0.5, 0, 0.5], ["F", "4i", 0, 0.2968, 0], ["F", "8q", 0.1893, 0.1444, 0.5]], "relaxed_in": "r²SCAN", "starting_structure": "a calculated one from the Materials Project"}, "values": {"host_band_gap_eV": 8.34, "stable_charges": [1, 0], "further_charges_may_be_stable": true, "transition_levels": [{"charges": "+1/0", "above_valence_band_eV": 6.82, "below_conduction_band_eV": 1.52, "kind": "electron localised at the defect"}], "formation_energy_with_fermi_level_at_valence_band_top_eV": {"+1": -6.56, "0": 0.26, "-1": 8.95}, "formation_energy_with_fermi_level_in_mid_gap_eV": -2.39, "growth_for_these_energies": {"favours_the_defect": "most", "chemical_potentials_from_elements_at_0_K_eV": {"Hf": 0.0, "Sc": -1.68}, "in_equilibrium_with": ["elemental Hf", "solid ScF₃ from the Materials Project", "solid KHfF₅ (structure by analogy)"]}, "unpaired_electrons": {"+1": 0, "0": 1}, "capture_of_a_carrier": {"charge_before": 0, "captures": "hole", "zero_phonon_line_eV": 6.82, "relaxation_energy_eV": 1.48, "mean_phonon_energy_meV": 65, "huang_rhys_factor": 22.6, "classical_barrier_to_nonradiative_capture_eV": 4.81, "emission_peak_if_radiative_eV": 5.34, "emission_width_at_300_K_eV": 0.79}}, "ground_state": {"method": "r²SCAN", "program": "our DFT code", "energy_above_hull_meV_per_atom": 0, "magnetic_order": "none"}, "notes_on_the_results": {"notes": ["Aligned by the mean electrostatic potential, HSE06's valence-band top lies 1.03 eV below r²SCAN's, and its conduction-band bottom 0.73 eV above r²SCAN's, whose gap is 6.58 eV with the supercell's settings. Unless it is said below, a deep level stays put while those edges move, so its depth changes by that edge's shift.", "The formation energies and levels are from single points in our DFT code with r²SCAN, at the same k-point, on the structures that VASP relaxed: the perfect cell's and the defect's at charges of +1 and −1, and also as the trapped electron distorts it. The elements' energies are our DFT code's too, as the chemical potentials are. The structures, the spins, the orbitals that decide which states count and the relaxation that follows a capture are VASP's. So are r²SCAN's own gap and band edges above, and the energy by which the perfect crystal traps a carrier, which therefore compares only roughly with the energies here.", "At the level (+1/0) the electron is localised on a single Sc (one with 7 F neighbours). Its energy is taken from the orbital that it fills, in the distorted cell with that orbital empty, since r²SCAN would spread it out, and moves with the conduction-band bottom from r²SCAN to HSE06. It isn't known whether the defect can turn negative, since no starting structure put a second electron into the first one's distortion.", "At a charge of +1, it has 7 F at 1.99 to 2.08 Å, where Sc had 7 F at 2.02 to 2.12 Å. At a charge of 0 the defect has the localised electron. 93% of its orbital is on one Sc. The Sc's 7 bonds to F, of 2.01 to 2.20 Å, lengthen by between 0.07 and 0.13 Å.", "At a charge of −1 it or the atoms near it can rearrange, but the best such structure that was found misses being stable by 0.35 eV where it comes nearest: it has 7 F at 2.06 to 2.28 Å, where Sc had 7 F at 2.02 to 2.12 Å, and lies 0.4 Å off the site, and one F atom has moved 1.2 Å off its site.", "At a charge of 0 the defect can capture a hole from the valence-band top, which frees 6.82 eV. The atoms then move, by 2.0 amu^½ Å in mass-weighted distance, and give 1.48 eV to phonons, so the emission peaks at 5.34 eV. Of that relaxation, 0.60 eV is the correction for the cell's size, mostly for the ions' polarisation beyond it. The motion and its forces are only those within the cell. By the forces that set off that motion, the phonons' mean energy is 65 meV, and so the Huang–Rhys factor is 23. That makes the band 0.73 eV wide at half its height in the cold, and 0.79 eV at 300 K. The two states' parabolas cross 4.8 eV up, which is the classical barrier to capture without light. Any error in HSE06's gap passes into these energies. Stiff modes rule the phonons' mean energy, so the Huang–Rhys factor is a lower bound. This isn't the light of a transition within Hf's own d or f shells, which wasn't calculated. The hole is taken from its band's edge, though by this method it first traps itself in this crystal, by 1.97 eV, which would lower the zero-phonon line by as much. In our tests in GaN, this method's emission peaks were 0.15 to 0.9 eV too low.", "Where Hf has a partly filled d or f shell, its levels are less sure, since r²SCAN misplaces such a shell. At a charge of −1 the extra electrons spread widely from each of the search's usual starting structures that settled in PBEsol, whose conduction band lies too low. So four distorted starting structures were relaxed again at a k-point where that band lies 0.15 eV higher. The lowest structure that kept those electrons localised was relaxed in r²SCAN at the usual k-point, and kept them there too.", "By this method an electron also traps itself in the perfect crystal, by 0.97 eV, so no more than the rest of its depth binds it to the defect.", "F₂ is taken as no richer than at 1000 K and 1 bar, and all else is at 0 K. With the Fermi level less than 6.56 eV above the valence-band top its energy is below zero, so it would form until it had pushed the Fermi level back.", "Only the nearest neighbours are listed, so longer bonds may be left out. HSE06 often makes so wide a gap too narrow, by a few tenths of an eV or, in the widest, by over 2 eV, so levels may lie further from one edge or both than is given, and one just inside the true gap may be missed. The edges' error also passes into the formation energies of charged states, and of those with a shallow or localised carrier."]}, "run_times": {"this_property": ["Our DFT code, r²SCAN single point (10 atoms, 72 k-points): 8 s on 4 vCPUs (Intel Xeon).", "Our DFT code, HSE06 single point with band energies (10 atoms, 45 k-points, bands at 3 k-points): 15 s on 16 vCPUs (Intel Xeon).", "Our DFT code, r²SCAN single point with band energies (10 atoms, 175 k-points, bands at 4 k-points): 14 s on 4 vCPUs (Intel Xeon).", "Our DFT code, r²SCAN DFPT Γ-point phonons, permittivity and Born charges with their ground state (10 atoms, 72 k-points, further k-points of its own for the field's response): 17 s on 16 vCPUs (AMD EPYC).", "pydefect, finite-size charge corrections, 20 runs: 1 to 3 s each on 4 vCPUs (AMD EPYC), summing to 39 s.", "Our DFT code, r²SCAN single point, 4 runs (60 atoms, 1 k-point): from 10 s to 23 s (charged cell) on 4 vCPUs (Intel Xeon), summing to 64 s.", "Our DFT code, r²SCAN single point with band energies (10 atoms, 175 k-points, bands at 16 k-points): 10 s on 4 vCPUs (Intel Xeon).", "Its runs, timed or not, include those on the perfect crystal, and any on an element, but not those behind its hull of competing phases."]}}